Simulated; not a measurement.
{"fragment": "cyclo[C(CH2CH3)CH2CH2CH2CH2]", "formula": "C7H13", "face": "Rh(211)", "about": "Part of a network of reactions for the thermal atomic layer deposition of Rh on itself. The slab was cut from the crystal at rev-vdW-DF2's lattice (a = 3.811 Å), and is 8.4 Å thick, with its lowest 50% of atoms held. It has (111) terraces three atoms wide, between (100) steps. In rev-vdW-DF2's tests of this slab with Cl, CO and an adatom, a finer k-mesh than the energies' moved an energy of adsorption by up to 0.02 eV (1.3%), a wider cell (where the site was the same) by 0.006 eV (0.4%), and more held layers by 0.03 eV (1.7%), where the percentages are of those energies' mean size. The clean slab has no moment in rev-vdW-DF2, but r²SCAN+rVV10 has a magnetic state that is 2 meV an atom lower, which isn't used.", "method": "Plane-wave PAW DFT. rev-vdW-DF2 made the structures and vibrations, from starts that learned potentials proposed, and r²SCAN+rVV10, optB88-vdW and RPBE are single points on those structures. optB88-vdW is close kin to rev-vdW-DF2, so their agreement shows little, and RPBE has no dispersion, so it binds large fragments too weakly. A star marks what is adsorbed. Each fragment is alone in its cell on a clean face, where a film that grows is crowded and rough. Energies are electronic, with no zero-point energy unless they say so. The slab is Rh72, with its lowest 36 atoms held, in a cell of 1.07 nm² by 25 Å, with a dipole correction. Its k-mesh is 2×2 shifted for structures and 3×3 for energies, which are extrapolated from a Gaussian smearing of 0.2 eV. Each energy had a search for lower electronic states. rev-vdW-DF2's also tested for a magnet, and the other methods have spin only where it found one. Free molecules and solids were relaxed in rev-vdW-DF2 too, in cells and meshes of their own, and each method has one cutoff for them and the slab. Atoms count as bonded within 1.22 times the sum of their covalent radii plus 0.1 Å, and hollows of different stacking aren't told apart. Wavenumbers are with the slab held still, so by the reduced mass the stretch of a bond to one of its atoms is too low, by up to about half where that atom is much the lighter.", "search": "The learned potential PET-MAD relaxed 112 starts, which were made by docking it at random sites. It then tried 96 changes to the lowest. Another learned potential relaxed 144 more starts. DFT relaxed 5 of the proposed structures.", "known_errors": ["Against 9 binding energies of H, O and small molecules on Ru, Rh and Ir, derived from measurements, the mean absolute error was 0.33 eV (29% of the mean size) in rev-vdW-DF2, 0.49 (43%) in r²SCAN+rVV10, 0.33 (29%) in optB88-vdW and 0.29 (25%) in RPBE. In rev-vdW-DF2, all of them were too strong. RPBE's error is mostly that of NH₃ and two alkanes, which it binds too weakly or not at all. In rev-vdW-DF2, 7 differences between them of over 0.2 eV (0.61 on average) were 25% off, and 100% had the right sign. So rev-vdW-DF2 missed our pass mark (0.2 eV and 25%, with differences under 50% off and 85% right in sign). Trends between faces are barely tested. No measured case had a halogen, a precursor or a large ligand, or was on Mo or a compound.", "A random 75 early fragments were searched again, about three times as hard and from another seed. In rev-vdW-DF2 that found a state over 0.1 eV lower (3% of a mean formation energy) in 6 of them, by at most 0.8 eV. The larger ones among them had had about 50 to 65 starts on PET-MAD, where later ones have 112."], "first_starts_that_became_something_else_on_PET-MAD": {"cyclo[C(CH2CH3)CH2CH2CH2CH]* + H*": 4}, "formation_energy_eV": {"reaction": "7 CH4(g) → cyclo[C(CH2CH3)CH2CH2CH2CH2]* + 7.5 H2(g)", "rev-vdW-DF2": 3.98, "r²SCAN+rVV10": 4.34, "optB88-vdW": 3.99, "RPBE": 6.56, "range": "2.58 eV, 55% of their mean size (0.36 eV without RPBE)", "signs": "agree"}, "in_rev-vdW-DF2": {"bonded": "C to 1 Rh (×2); H to 1 Rh", "bonds_to_the_slab_Å": {"C8–Rh(s)": [2.1], "C18–Rh(s)": [2.34], "H19–Rh(s)": [1.84]}, "own_bonds_Å": {"C1–C5": 1.52, "C5–C8": 1.52, "C8–C9": 1.52, "C9–C12": 1.54, "C12–C15": 1.53, "C8–C18": 1.5, "C15–C18": 1.53, "C18–H19": 1.23}, "bader_charge_e": 0.03, "bader_charges_e": {"C1": 0.02, "C5": 0.06, "C8": -0.08, "C9": 0.01, "C12": 0.03, "C15": 0.05, "C18": -0.06}, "work_function_eV": {"clean": 5.15, "with_it": 4.14}, "d_band_centre_of_the_bonded_atoms_when_clean_eV": -1.59, "largest_move_of_a_slab_atom_Å": 0.15, "wavenumbers_cm-1": "42 55 58 98 115 157 175 209 250 271 295 394 434 555 605 690 741 780 821 841 893 915 943 978 999 1013 1029 1081 1086 1096 1167 1174 1189 1216 1241 1270 1291 1297 1319 1350 1390 1408 1420 1421 1427 1431 1449 1690 2549 2782 2851 2873 2900 2928 2934 2963 2974 2980 2997 3009", "poses_and_their_eV_above_it_on_the_structures_mesh": [["C to 1 Rh (×2); H to 1 Rh", 0.0], ["H to 1 Rh (×2); C to 1 Rh (×2)", 0.04], ["C to 1 Rh (×2); H to 1 Rh (×2)", 0.08], ["C to 1 Rh", 0.08], ["C to 1 Rh", 0.13]], "structure_Å": "C1 0.00 0.00 2.52; H2 -0.09 -0.26 1.44; H3 1.00 -0.32 2.84; H4 -0.75 -0.61 3.05; C5 -0.24 1.49 2.75; H6 -0.25 1.68 3.85; H7 -1.24 1.77 2.38; C8 0.80 2.43 2.17; C9 2.25 2.23 2.59; H10 2.82 1.43 2.03; H11 2.27 1.85 3.63; C12 2.92 3.62 2.48; H13 3.29 3.77 1.45; H14 3.77 3.73 3.15; C15 1.78 4.60 2.77; H16 1.94 5.59 2.32; H17 1.66 4.74 3.86; C18 0.52 3.90 2.25; H19 0.25 4.41 1.16; H20 -0.42 4.14 2.78; Rh(s) 0.57 2.91 0.13"}, "run_times": ["a search for a fragment's poses with the learned potential PET-MAD (92 atoms): 798 s on 16 vCPUs (AMD EPYC).", "relaxations with a learned potential, and not DFT (92 atoms): 34 s on one shared H100.", "rev-vdW-DF2 relaxation of a slab, 6 runs (72 to 92 atoms): 34 to 554 s each on 16 vCPUs (AMD EPYC, Intel Xeon).", "rev-vdW-DF2 single point on a slab, with a search for lower electronic states, 3 runs (72 to 92 atoms): 25 to 478 s each on 16 vCPUs (AMD EPYC, Intel Xeon).", "r²SCAN+rVV10 single point on a slab, with a search for lower electronic states, 2 runs (72 to 92 atoms): 122 to 191 s each on 16 vCPUs (AMD EPYC).", "optB88-vdW single point on a slab, with a search for lower electronic states, 2 runs (72 to 92 atoms): 38 to 86 s each on 16 vCPUs (AMD EPYC, Intel Xeon).", "RPBE single point on a slab, with a search for lower electronic states, 2 runs (72 to 92 atoms): 29 to 61 s each on 16 vCPUs (AMD EPYC).", "rev-vdW-DF2 force constants of an adsorbate by finite differences in the DFT code, 4 runs (92 atoms): 592 to 1,252 s each on 16 vCPUs (AMD EPYC, Intel Xeon)."]}